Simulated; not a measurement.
{"formula": "Y2Co4InGe3", "space_group": "P-4m2", "property": "Bader charges", "method": {"name": "r²SCAN, with Bader's analysis of the density", "program": "our DFT code", "known_error": "In our tests on over 100 crystals, our DFT code's and VASP's mean charges of an element differed by 0.01 e in the median, and by about 0.3 e at most, in perchlorates, where our DFT code's match a calculation with all the electrons."}, "notes": ["Sites are numbered by element in the order of the structure's list, and are given only where an element's atoms differ by 0.05 e or more.", "A Bader charge is not an oxidation state: in a salt it's usually smaller, and in an alloy it also counts how the atoms share the space.", "Our own script averages the atoms' charges, and gives any maximum of the density on a bond between two like atoms of a non-metal or metalloid to those atoms.", "Electrons between the atoms, as in an electride, count as an atom's unless the density has a maximum there.", "The remaining notes are on the crystal's structure and ground state.", "r²SCAN puts the magnetic metals Cr, Fe and Co too low in energy beside many of their compounds, so one that has been made can seem unstable, most of all where that element is among its competing phases.", "r²SCAN can give a metal moments that are too large, or that the real one lacks, and can choose the wrong order."], "caution": "The crystal's structure or ground state is in some doubt; see the notes after the results.", "values": {"mean_charges_e": {"Y": 1.73, "Co": -0.45, "In": 0.05, "Ge": -0.57}, "charges_of_unlike_sites_e": {"Co1": -0.32, "Co2": -0.3, "Co3": -0.59}, "mean_basin_volumes_Å3": {"Y": 15.2, "Co": 15.2, "In": 18.9, "Ge": 18.5}}, "structure": {"cell": {"a": 4.008, "c": 10.312}, "sites": [["Y", "2g", 0, 0.5, 0.2372], ["Co", "1a", 0, 0, 0], ["Co", "1b", 0.5, 0.5, 0], ["Co", "2g", 0, 0.5, 0.6527], ["In", "1c", 0.5, 0.5, 0.5], ["Ge", "1d", 0, 0, 0.5], ["Ge", "2g", 0, 0.5, 0.8793]], "relaxed_in": "r²SCAN", "starting_structure": "a guess, made by putting other elements into a known structure and scaling its cell"}, "ground_state": {"method": "r²SCAN", "program": "our DFT code", "energy_above_hull_meV_per_atom": 140, "magnetic_order": "antiferromagnetic"}, "notes_on_the_results": {"notes": ["The remaining notes are on the crystal's structure and ground state.", "In its magnetic order, a distortion strains the crystal by up to 1.1% and shifts atoms by up to 0.07 Å, which is averaged out in the structure that is given."]}, "run_times": {"this_property": ["Our DFT code, r²SCAN single point with Bader charges (20 atoms, 400 k-points, spin-polarised): 9.8 min on 16 vCPUs (AMD EPYC)."]}}